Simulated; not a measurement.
{"formula": "Co2PtSn4", "space_group": "R-3m", "property": "orbital make-up of the electronic states", "method": {"name": "r²SCAN, with Löwdin's projections of the states", "program": "our DFT code", "known_error": "In our tests on 61 crystals, our DFT code and VASP agreed within 0.05 eV on a centre and 1 point on a share nine times in ten, but another choice of orbitals often changes a share by 10 to 60% of itself, and typically moves a centre by 0.1 eV, or by 0.3 for an early metal's d and 0.7 for a metal's p."}, "notes": ["Our DFT code projects the states on free atoms' orbitals, made orthogonal by Löwdin's method, and our own script averages over energy, so counts and shares are approximate.", "A shell's centre is the mean energy of the middle 80% of its filled states, over all its element's atoms, and its marks are the means around their 10% and 90% points. Its count includes its share of the bonds, so a formally empty shell has one too.", "Energies are from the Fermi level, and states are counted down to −12 eV, or −17 for Sn 5s and Sn 5p. A shell may have gaps between its marks, so its centre is a mean and needn't be a level. Weight in a distant band can pull a mark far out, and the centre too.", "Densities of states are of both spins, and are converged to about 5%, except beside narrow peaks and in dips. Those at the Fermi level are averaged over about 0.1 eV, so beside a steep edge they take in its tail.", "The rest of the states lies in shells that aren't named, such as most elements' outer s, or in no orbital, as between the atoms. Most metals' empty p shells aren't projected on, so their neighbours' counts and shares take in part of that weight.", "These states are calculated without spin–orbit coupling, which would split Pt 5d and Sn 5p.", "The remaining notes are on the crystal's structure and ground state.", "r²SCAN puts the magnetic metals Cr, Fe and Co too low in energy beside many of their compounds, so one that has been made can seem unstable, most of all where that element is among its competing phases. r²SCAN puts grey tin, the reference for Sn, about 0.1 eV per atom too far below white tin, the metal (against the real difference in Mehl et al., arXiv:2010.07168). So a metal's formation energy can be about 0.1 eV too high for each Sn atom, as our fit to measured intermetallics also finds, with a wide scatter. That changes its energy above the hull only where elemental Sn is a competing phase."], "caution": "The crystal's structure or ground state is in some doubt; see the notes after the results.", "structure": {"cell": {"a": 4.098, "c": 27.235}, "sites": [["Co", "6c", 0, 0, 0.0975], ["Pt", "3a", 0, 0, 0], ["Sn", "6c", 0, 0, 0.199], ["Sn", "6c", 0, 0, 0.3845]], "relaxed_in": "r²SCAN", "starting_structure": "a calculated one from the Alexandria database"}, "values": {"filled_shells": {"Co 3d": {"electrons_per_atom": 8.1, "centre_eV": -1.37, "lower_mark_eV": -3.1, "upper_mark_eV": -0.5}, "Pt 5d": {"electrons_per_atom": 9.0, "centre_eV": -3.66, "lower_mark_eV": -5.3, "upper_mark_eV": -1.8}, "Sn 5s": {"electrons_per_atom": 1.4, "centre_eV": -7.55, "lower_mark_eV": -10.3, "upper_mark_eV": -2.8}, "Sn 5p": {"electrons_per_atom": 2.6, "centre_eV": -3.59, "lower_mark_eV": -7.9, "upper_mark_eV": -0.9}}, "states_at_the_fermi_level_per_eV_per_atom": 0.52, "mean_states_per_eV_per_atom_in_ranges_from_the_fermi_level": {"−1.5 to 0 eV": 1.28, "−0.3 to 0 eV": 0.53, "0 to 0.3 eV": 0.49, "0 to 1.5 eV": 0.39}, "shares_at_the_fermi_level_percent": {"Co 3d": 56, "Sn 5p": 27, "Pt 5d": 7, "Sn 5s": 5, "the rest": 5}, "states_at_the_fermi_level_per_eV_per_atom_of_its_element": {"Co 3d": 1.01, "Pt 5d": 0.26, "Sn 5s": 0.047, "Sn 5p": 0.24}}, "ground_state": {"method": "r²SCAN", "program": "our DFT code", "energy_above_hull_meV_per_atom": 88, "magnetic_order": "antiferromagnetic", "kind_of_order_is_decided_in_this_method": false}, "notes_on_the_results": {"notes": ["Within 1.5 eV of the Fermi level the density of states, per eV and atom and averaged over about 0.1 eV, is highest (1.95) at −0.80 eV. It stays above half of that from −1.53 to −0.48 eV, which reaches beyond those 1.5 eV. Within 1.5 eV of the Fermi level it is lowest (0.34) at +0.75 eV.", "The remaining notes are on the crystal's structure and ground state.", "The magnetic order is undecided, since the lowest states are too close to rank with confidence. Only some starts reach its moments, and DFT often gives such a metal moments that the real one lacks, so this one's may not be real.", "In its magnetic order, a distortion strains the crystal by up to 0.2%, which is averaged out in the structure that is given."]}, "run_times": {"this_property": ["Our DFT code, r²SCAN single point with density of states, 2 runs (14 atoms, 1,280-point k-mesh for the density of states, spin-polarised): 91 s (180 k-points) and 2.8 min (624 k-points) on 16 vCPUs (AMD EPYC)."]}}